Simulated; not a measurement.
{"formula": "Rb5LiO2Te", "space_group": "P4/mmm", "property": "point defect", "of": {"defect": "Ni on Li's site"}, "method": {"name": "r²SCAN+rVV10 supercell at one k-point, searched from several starting structures in PBEsol, relaxed in VASP, given its energies by single points in our DFT code, corrected for its size, and set against HSE06's band edges", "program": "VASP 6.6.1 for the supercells' structures, with our DFT code for their energies, our DFT code for the band edges and the permittivity, and pydefect 0.10.1 for the correction", "known_error": "Twenty-nine levels of Ti to Cu, nearly all in tetrahedral semiconductors, were 0.2 eV from measured ones on average, but both in gaps of over 3.5 eV were 0.8 too high; formation energies were 0.5 eV off for Schottky and Frenkel pairs, nearly all in halides, and a like calculation of neutral oxygen vacancies was 0.8 eV off. All those tests but the oxygen vacancies' had VASP's energies for the supercells, and not our DFT code's. The cells weren't relaxed again in our DFT code, which would usually change the energies only slightly. A capture's relaxation and emission peak are more sensitive to that."}, "notes": ["Charges from +3 to −1 were calculated, in a supercell of 54 atoms whose images lie 12.3 Å apart. There, at one mean-value k-point, away from Γ, VASP relaxed 21 defect structures with PBEsol, and then, with r²SCAN+rVV10, the best at each charge that the defect held. A relaxation stops, often at its first step in the second functional, once it is predicted to gain under 4 meV more in the first or 8 meV in the second, and that gain is counted. One that runs out of steps may have up to 50 meV left. The size correction (after Kumagai and Oba) uses a static permittivity of 7.4 to 7.7 by axis.", "Only the nearest neighbours are listed, so longer bonds may be left out.", "The remaining notes are on the crystal's structure and ground state.", "Without spin–orbit coupling, a narrow gap in r²SCAN+rVV10 of a compound of Sb, Te, Hg or Tl can be too wide as well as too narrow."], "caution": "Some of these results are doubtful; see the notes after them.", "structure": {"cell": {"a": 5.541, "c": 9.422}, "sites": [["Rb", "1a", 0, 0, 0], ["Rb", "4i", 0, 0.5, 0.2624], ["Li", "1b", 0, 0, 0.5], ["O", "2g", 0, 0, 0.3127], ["Te", "1c", 0.5, 0.5, 0]], "relaxed_in": "r²SCAN+rVV10", "starting_structure": "a calculated one from the Alexandria database"}, "values": {"host_band_gap_eV": 1.95, "stable_charges": [1, 0], "further_charges_may_be_stable": true, "transition_levels": [{"charges": "+1/0", "above_valence_band_eV": 1.42, "below_conduction_band_eV": 0.53}], "formation_energy_with_fermi_level_at_valence_band_top_eV": {"+1": -1.89, "0": -0.47, "-1": 2.28}, "formation_energy_with_fermi_level_in_mid_gap_eV": -0.91, "growth_for_these_energies": {"favours_the_defect": "most", "chemical_potentials_from_elements_at_0_K_eV": {"Ni": -0.15, "Li": -1.34}, "in_equilibrium_with": ["the phases into which the crystal would decompose, in its place", "solid Rb₂O from the Materials Project", "solid RbLiO (structure by analogy)", "solid Rb₃NiO₂ from the Materials Project"]}, "unpaired_electrons": {"+1": 2, "0": 1}, "capture_of_a_carrier": {"charge_before": 0, "captures": "hole", "zero_phonon_line_eV": 1.42, "relaxation_energy_eV": null, "mean_phonon_energy_meV": null, "huang_rhys_factor": null, "classical_barrier_to_nonradiative_capture_eV": null, "emission_peak_if_radiative_eV": null, "emission_width_at_300_K_eV": null}}, "ground_state": {"method": "r²SCAN+rVV10", "program": "our DFT code", "energy_above_hull_meV_per_atom": 41, "magnetic_order": "none"}, "notes_on_the_results": {"notes": ["Its formation energy is below zero at every Fermi level, so either the crystal takes up this defect in bulk, or a competing phase that would limit it isn't listed.", "Aligned by the mean electrostatic potential, HSE06's valence-band top lies 0.60 eV below r²SCAN+rVV10's, and its conduction-band bottom 0.41 eV above r²SCAN+rVV10's, whose gap is 0.94 eV with the supercell's settings. These values leave out spin–orbit coupling, which hardly changes the ground state's gap. Unless it is said below, a deep level stays put while those edges move, so its depth changes by that edge's shift.", "The formation energies and levels are from single points in our DFT code with r²SCAN+rVV10, at the same k-point, on the structures that VASP relaxed: the perfect cell's and the defect's at charges of +3, +1, 0 and −1. The elements' energies are our DFT code's too, as the chemical potentials are. The structures, the spins, the orbitals that decide which states count and the relaxation that follows a capture are VASP's. So are r²SCAN's own gap and band edges above, and the energy by which the perfect crystal traps a carrier, which therefore compares only roughly with the energies here.", "At a charge of +1, with two unpaired electrons and 63% of the atoms' spin on one Ni, it has 2 O at 1.68 Å, where Li had 2 O at 1.77 Å. At a charge of 0, with one unpaired electron and 75% of the atoms' spin on one Ni, it has 2 O at 1.75 Å, where Li had 2 O at 1.77 Å.", "These energies put the crystal 41 meV per atom above its competing phases of other formulas, so it is taken as level with them, which narrows the chemical potentials' range or fixes them.", "At a charge of 0 the defect can capture a hole from the valence-band top, which frees 1.42 eV. The energy that the atoms then give to phonons is uncertain, since before they move the captured carrier may lie partly in a band, so it isn't given, and nor is what follows from it. Any error in HSE06's gap passes into these energies. Transitions within Ni's own d or f shells weren't calculated. The hole is taken from its band's edge, though by this method it first traps itself in this crystal, by perhaps 0.21 eV, which would lower the zero-phonon line by as much.", "Where Ni has a partly filled d or f shell, its levels are less sure, since r²SCAN misplaces such a shell. At a charge of −1 a state with two unpaired electrons lay lowest in PBEsol, but had some of its charge in a band. So the one that was kept, with no unpaired electrons, may be an excited state, and that charge more stable than it seems.", "These numbers aren't settled, and are only for information. With the Fermi level at the valence-band top, the formation energy came out at 2.03 eV at a charge of +3.", "O₂ is taken as no richer than at 1000 K and 1 bar, and all else is at 0 K. With the Fermi level less than 1.89 eV above the valence-band top its energy is below zero, so it would form until it had pushed the Fermi level back."]}, "run_times": {"this_property": ["Our DFT code, r²SCAN single point, 2 runs (9 atoms): 4 s (36 k-points) and 12 s (128 k-points) on 4 vCPUs.", "Our DFT code, r²SCAN single point with band energies, 3 runs (9 atoms): from 4 s (36 k-points, bands at 13 k-points) to 14 s (64 k-points, bands at 4 k-points) on 4 vCPUs, summing to 32 s.", "Our DFT code, HSE06 single point with band energies (9 atoms, 75 k-points, bands at 1 k-point): 70 s on 16 vCPUs (Intel Xeon).", "Our DFT code, r²SCAN DFPT Γ-point phonons, permittivity and Born charges with their ground state (9 atoms, 72 k-points, further k-points of its own for the field's response): 58 s on 16 vCPUs (AMD EPYC).", "pydefect, finite-size charge corrections, 24 runs: 1 to 3 s each on 4 vCPUs (AMD EPYC), summing to 52 s.", "Our DFT code, r²SCAN+rVV10 single point, 5 runs (54 atoms, 1 k-point): from 67 s to 7.3 min (spin-polarised) on 4 vCPUs (Intel Xeon), summing to 16 min.", "Our DFT code, r²SCAN+rVV10 single point with band energies (9 atoms, 64 k-points, bands at 4 k-points): 22 s on 4 vCPUs (Intel Xeon).", "Its runs, timed or not, include those on the perfect crystal, and any on an element, but not those behind its hull of competing phases."]}}